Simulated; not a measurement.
{"title": "The residual resistivity of TiC (rock salt) with O on sites of C, 2.9 for each 100 of all its sites, which is 6% of its C sites", "composition, at.%": {"Ti": 50.0, "C": 47.1, "O": 2.9}, "the perfect crystal": "TiC (rock salt), Fm-3m (225)", "series": ["The residual resistivity of TiC (rock salt) with O on sites of C", "The residual resistivity of TiC (rock salt) with defects, about 3 for each 100 of all the crystal's sites", "The residual resistivity of carbides with O on sites of C, about 3 for each 100 of all the crystal's sites"], "method": "The Kubo–Greenwood formula, summed by our own script on the levels and velocities of plane-wave PAW DFT in VASP 6.6.1, in r²SCAN, PBEsol and LDA, all on structures that PBEsol relaxed at 520 eV on 2×2×2 k-points. Each method has one self-consistent run on each cell, on 8 other inequivalent k-points, at 400 eV, with a Gaussian smearing of 0.1 eV and the PBE PAW datasets C, O and Ti_pv. The runs have no spin, and no moments were tried. A periodic cell conducts perfectly by itself, so each one's conductivity, as a mean over directions, was summed with an added scattering rate η of 0.1 to 0.5 eV (a Lorentzian's half width), and fitted to 1/(ρ + aη) + cη. The result is the cells' mean ρ, and the extrapolation is our own. The atoms are at rest, so it leaves out phonons, as well as grain boundaries, surfaces, spin–orbit coupling and localisation beyond the cell.", "structures found by": "Three supercells of different shapes each had 104 Ti and 104 C sites. In each, 6 random C atoms were replaced by O. Each cell was shaken and relaxed on the learned potential PET-MAD, and PBEsol then relaxed its atoms and its cell. The disorder is frozen in, and wasn't annealed. We didn't calculate whether the crystal would hold so much, or would hold it in this form, so a real film may instead have other defects, clusters or a second phase.", "our tests": "We compared about 680 of our results with about 3 defects for each 100 sites, in PBEsol, with the dilute limit by another method and program, which they needn't match exactly. In hosts with ample carriers, about 530 defects with no spin gave a median of 0.99 times that limit, with four fifths between 0.78 and 1.22 times, and all between 0.3 and 2.5. Another 70 weak scatterers, whose limit is under 5 µΩ·cm, gave 0.8 to 2.3 times, and 34 that were run with spin 0.2 to 1.9. In semimetals and other hosts with few carriers, 46 gave 0.1 to 3.3 times. That leaves out the cases that we call unresolved and ten whose guests lay in another place, and no larger amount was compared. The functionals share these errors, so their spread is no bound on them.", "lab check": "This method narrowly passed its lab check on crystals. r²SCAN (or PBEsol, for three with moments) was off by a factor of 1.32 on average, where our limit for passing is 1.35, against the measured residual resistivities of 21 crystals with 2 to 26% of vacancies or solutes. It gave 0.6 to 1.3 times the measured value, but 3.5 times for one nitride whose perfect crystal is unstable. It put in the right order all ten pairs that differ only in amount, and whose measured values differ by over 20%. None had interstitials or exchanged atoms, and none was of NiAl, TiN, Ru, Mo, Rh or Ir.", "doubts": ["The perfect crystal should give zero, but gives 3.3 µΩ·cm in r²SCAN, 7.7 µΩ·cm in PBEsol and 8.7 µΩ·cm in LDA, as the fit can take low transitions between a crystal's own bands for scattering. This value may be too high by about as much.", "Some of these results are doubtful; see the notes after them."], "results": {"r²SCAN": {"the same for the perfect crystal, which should give zero, µΩ·cm": 3.3, "states at the Fermi level, per eV and atom": 0.16, "the perfect crystal's states there": 0.14}}, "the methods' range, as % of their mean": 10, "the resistivity over the number of defects for each 100 of all the sites, µΩ·cm": {"r²SCAN": 13}, "each element's rough share of the states at the Fermi level within the atoms' spheres, in r²SCAN, %": {"Ti": 76, "C": 23, "O": 1}, "the first cell": {"vectors, Å": [[6.441, -8.586, 6.441], [-10.742, -6.445, 0.0], [4.294, -6.44, -10.737]], "atoms, Å": [["C", -2.14, -17.17, -4.3], ["C", -2.16, -8.6, -8.59], ["C", 6.44, -15.03, -2.15], ["C", 8.59, -12.88, -2.14], ["C", 0.0, -17.17, -2.16], ["C", 2.13, -10.73, -6.44], ["C", 4.3, -8.58, -6.44], ["C", -4.29, -12.87, -6.44], ["C", 2.14, -12.9, -4.28], ["C", 4.29, -10.73, -4.29], ["C", -4.29, -15.03, -4.3], ["C", 2.14, -15.03, -2.16], ["C", 4.29, -12.88, -2.13], ["C", 6.44, -10.73, -2.15], ["C", -2.14, -15.03, -2.16], ["C", -4.29, -8.58, -6.46], ["C", 4.28, -15.03, 0.0], ["C", 6.44, -12.88, 0.01], ["C", -2.15, -17.18, 0.01], ["C", -0.02, -8.6, -6.44], ["C", 2.14, -6.43, -6.43], ["C", -6.44, -10.73, -6.43], ["C", -2.14, -12.89, -4.3], ["C", -0.01, -10.75, -4.3], ["C", 2.14, -8.58, -4.29], ["C", 4.29, -6.43, -4.28], ["C", -4.3, -10.74, -4.31], ["C", 0.0, -12.89, -2.15], ["C", 2.14, -10.74, -2.14], ["C", 4.3, -8.58, -2.14], ["C", -4.3, -12.88, -2.14], ["C", 0.0, -15.02, -0.01], ["C", 4.28, -10.73, 0.0], ["C", -4.31, -15.02, 0.0], ["C", -4.3, -6.44, -4.31], ["C", 4.29, -12.88, 2.14], ["C", 6.45, -10.74, 2.15], ["C", -2.15, -15.04, 2.14], ["C", -2.15, -8.6, -4.31], ["C", 0.01, -6.44, -4.29], ["C", -6.45, -8.6, -4.3], ["C", -2.15, -10.74, -2.16], ["C", 0.0, -8.59, -2.15], ["C", 2.15, -6.44, -2.15], ["C", -6.45, -10.74, -2.15], ["C", -2.15, -12.89, 0.0], ["C", 0.0, -10.75, 0.0], ["C", 2.15, -8.59, 0.0], ["C", -4.31, -10.74, 0.0], ["C", 0.0, -12.89, 2.14], ["C", 2.14, -10.74, 2.14], ["C", 4.29, -8.58, 2.14], ["C", -4.31, -12.88, 2.14], ["C", -6.45, -6.45, -2.15], ["C", 2.14, -12.88, 4.28], ["C", 4.29, -10.73, 4.29], ["C", -4.3, -15.03, 4.29], ["C", -4.3, -8.59, -2.15], ["C", -2.15, -6.44, -2.15], ["C", 0.01, -4.3, -2.16], ["C", -8.59, -8.6, -2.15], ["C", -2.15, -8.59, 0.0], ["C", 0.01, -6.45, 0.0], ["C", 2.16, -4.3, -0.01], ["C", -6.45, -8.6, 0.0], ["C", -2.15, -10.74, 2.16], ["C", -0.01, -8.59, 2.15], ["C", 2.15, -6.44, 2.13], ["C", -6.45, -10.74, 2.14], ["C", -2.15, -12.88, 4.3], ["C", -0.01, -10.74, 4.3], ["C", 2.14, -8.59, 4.29], ["C", 4.29, -6.44, 4.28], ["C", 0.0, -17.17, -6.43], ["C", -6.46, -4.28, 0.01], ["C", 6.43, -17.18, -4.3], ["C", 8.59, -15.02, -4.3], ["C", 0.0, -19.3, -4.29], ["C", -4.3, -6.44, 0.0], ["C", -2.15, -4.29, 0.0], ["C", 0.0, -2.15, 0.0], ["C", -8.59, -6.43, 0.0], ["C", -4.3, -8.59, 2.16], ["C", -2.15, -6.44, 2.15], ["C", 0.0, -4.29, 2.14], ["C", -4.3, -15.03, -8.59], ["C", 2.13, -15.03, -6.42], ["C", 4.29, -12.88, -6.44], ["C", 6.44, -10.73, -6.44], ["C", -2.14, -15.02, -6.43], ["C", 4.27, -15.04, -4.29], ["C", 6.44, -12.88, -4.29], ["C", -2.15, -12.88, -8.58], ["C", -0.01, -10.74, -8.58], ["C", 2.14, -8.59, -8.59], ["C", 4.29, -6.44, -8.59], ["C", -4.29, -10.73, -8.59], ["C", -0.01, -12.88, -6.43], ["O", 0.02, -15.05, -4.29], ["O", -2.16, -10.73, -6.44], ["O", 2.15, -12.89, -0.01], ["O", 2.15, -4.29, -4.29], ["O", 4.29, -6.44, 0.0], ["O", 2.12, -17.15, -4.29], ["Ti", 6.44, -12.88, -6.44], ["Ti", 2.14, -19.37, -4.3], ["Ti", 4.34, -17.18, -4.3], ["Ti", 6.44, -15.02, -4.29], ["Ti", 8.58, -12.89, -4.3], ["Ti", 0.0, -12.88, -8.6], ["Ti", 2.15, -10.73, -8.59], ["Ti", 4.29, -8.59, -8.59], ["Ti", -2.16, -17.18, -6.44], ["Ti", 0.0, -15.04, -6.48], ["Ti", 2.15, -12.88, -6.45], ["Ti", 4.3, -10.73, -6.45], ["Ti", -0.07, -17.23, -4.3], ["Ti", 2.21, -14.98, -4.3], ["Ti", 4.3, -12.87, -4.3], ["Ti", 6.43, -10.73, -4.3], ["Ti", -0.01, -19.33, -2.15], ["Ti", 2.14, -17.18, -2.11], ["Ti", 4.3, -15.02, -2.15], ["Ti", 6.44, -12.88, -2.16], ["Ti", -4.3, -12.89, -8.58], ["Ti", -2.15, -10.73, -8.63], ["Ti", 0.0, -8.59, -8.59], ["Ti", 2.15, -6.44, -8.6], ["Ti", -4.31, -15.04, -6.45], ["Ti", -2.15, -12.92, -6.45], ["Ti", 0.04, -10.73, -6.45], ["Ti", 2.15, -8.59, -6.45], ["Ti", 4.29, -6.44, -6.44], ["Ti", -2.2, -15.03, -4.29], ["Ti", -0.01, -12.83, -4.31], ["Ti", 2.16, -10.72, -4.3], ["Ti", 4.3, -8.59, -4.3], ["Ti", -2.16, -17.18, -2.15], ["Ti", 0.0, -15.03, -2.11], ["Ti", 2.14, -12.88, -2.18], ["Ti", 4.29, -10.74, -2.15], ["Ti", -0.02, -17.18, 0.01], ["Ti", 2.14, -15.06, 0.01], ["Ti", 4.33, -12.88, 0.0], ["Ti", 6.45, -10.74, 0.0], ["Ti", -4.33, -10.74, -6.44], ["Ti", -2.14, -8.56, -6.44], ["Ti", 0.01, -6.44, -6.44], ["Ti", 2.15, -4.3, -6.48], ["Ti", -4.3, -12.88, -4.3], ["Ti", -2.16, -10.73, -4.25], ["Ti", -0.01, -8.59, -4.29], ["Ti", 2.14, -6.48, -4.3], ["Ti", -4.31, -15.03, -2.14], ["Ti", -2.15, -12.89, -2.15], ["Ti", 0.0, -10.73, -2.14], ["Ti", 2.15, -8.59, -2.15], ["Ti", 4.29, -6.44, -2.19], ["Ti", -2.16, -15.03, 0.0], ["Ti", -0.05, -12.88, 0.01], ["Ti", 2.14, -10.7, 0.0], ["Ti", 4.3, -8.62, 0.0], ["Ti", -2.16, -17.14, 2.15], ["Ti", 0.0, -15.02, 2.15], ["Ti", 2.14, -12.88, 2.19], ["Ti", 4.29, -10.74, 2.15], ["Ti", -6.42, -10.73, -4.29], ["Ti", -4.3, -8.59, -4.29], ["Ti", -2.15, -6.44, -4.29], ["Ti", -0.03, -4.3, -4.29], ["Ti", -4.3, -10.74, -2.14], ["Ti", -2.15, -8.59, -2.14], ["Ti", -0.01, -6.44, -2.15], ["Ti", 2.15, -4.29, -2.1], ["Ti", -4.26, -12.89, 0.0], ["Ti", -2.15, -10.73, 0.0], ["Ti", -0.01, -8.58, 0.0], ["Ti", 2.1, -6.44, 0.01], ["Ti", -4.31, -15.03, 2.15], ["Ti", -2.15, -12.88, 2.15], ["Ti", 0.0, -10.74, 2.14], ["Ti", 2.14, -8.58, 2.15], ["Ti", 4.29, -6.44, 2.18], ["Ti", -2.15, -15.03, 4.3], ["Ti", -0.01, -12.88, 4.3], ["Ti", 2.15, -10.73, 4.3], ["Ti", 4.29, -8.59, 4.3], ["Ti", -6.45, -8.59, -2.15], ["Ti", -4.3, -6.45, -2.14], ["Ti", -2.15, -4.3, -2.14], ["Ti", 0.0, -2.15, -2.15], ["Ti", -6.45, -10.7, 0.01], ["Ti", -4.3, -8.58, 0.0], ["Ti", -2.15, -6.44, 0.0], ["Ti", -0.01, -4.29, 0.01], ["Ti", -4.3, -10.74, 2.14], ["Ti", -2.15, -8.59, 2.14], ["Ti", -0.01, -6.44, 2.15], ["Ti", 2.14, -4.29, 2.15], ["Ti", -4.3, -12.89, 4.29], ["Ti", -2.15, -10.74, 4.26], ["Ti", 0.01, -8.59, 4.29], ["Ti", -8.6, -8.58, 0.0], ["Ti", -6.44, -6.45, -0.01], ["Ti", -4.29, -4.3, -0.01], ["Ti", -2.15, -2.15, 0.0], ["Ti", -0.01, -0.01, 0.0], ["Ti", -6.45, -8.59, 2.14]]}, "notes_on_the_results": {"doubts": ["In r²SCAN, PBEsol and LDA the cells differ so much that the value is over 15% unsure.", "In r²SCAN, PBEsol and LDA a higher range of η moves the value by over 20%."]}, "run_times": ["relaxations with the learned potential PET-MAD, and not DFT, 4 runs (208 atoms): 14 to 20 s each on 4 vCPUs (Intel Xeon).", "PBEsol relaxation, in VASP, 8 runs (208 atoms): 523 to 2,170 s each on 32 vCPUs (AMD EPYC, Intel Xeon).", "r²SCAN single point with optical matrix elements, in VASP, 6 runs (208 atoms): 1,675 to 2,425 s each on 32 vCPUs (AMD EPYC, Intel Xeon).", "PBEsol single point with optical matrix elements, in VASP, 6 runs (208 atoms): 1,050 to 1,947 s each on 32 vCPUs (AMD EPYC, Intel Xeon).", "LDA single point with optical matrix elements, in VASP, 6 runs (208 atoms): 1,264 to 1,796 s each on 32 vCPUs (AMD EPYC, Intel Xeon)."]}